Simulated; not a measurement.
{"material": "amorphous AlYO₃ on GaAs", "family": "amorphous insulators on silicon, germanium and other cubic channels", "design": {"channel": "GaAs", "host": "Al", "guest": "Y", "share": 0.5, "nitrogen": 0}, "what": "one periodic stack of amorphous AlYO₃ and GaAs(001), with two interfaces", "formula": "Al28Ga48Y28As40O96", "method": "A stack is periodic, with two abrupt interfaces on GaAs(001), and has no native oxide, interlayer, hydrogen or fixed charge. Both of the channel's faces end in Ga. The insulator has just enough extra anions to take the electrons of the faces' cut bonds. The insulator was melted and quenched between the faces by the learned potential PET-MAD, with every mass set to 25 u, under restraints that keep the channel whole, its back bonds free of anions, the anions apart and the film unpolarised. Then r²SCAN relaxed it for up to about eight steps at one k-point, with the channel's inner planes held, and lined up the two sides by the potentials at their atoms. The insulator's edges are medians over 6 cells of the glass alone, which PET-MAD quenched and r²SCAN relaxed. They are from PBE0 with 1/ε∞ of exact exchange, in one snapshot of PET-MAD's zero-point and 300 K vibrations. The channel's edges are HSE06's at r²SCAN's lattice, with the valence edge raised as spin–orbit coupling raises r²SCAN's. The code is our DFT code, but for the channel's lattice and spin–orbit shift and the glass's ε∞, which are VASP's.", "check_against_measurements": {"summary": "This method failed its check, against internal photoemission from one group on 12 channels and photoemission from seven groups on silicon. Between channels, a change in the insulator's conduction edge over the channel's valence edge was 0.68 eV off (root mean square), where 0.5 was allowed and predicting no change gives 0.70. A change of insulator was 0.69 eV off for electrons, against 0.64, and 0.87 for holes, against 0.92. Without silica, both were about twice as far off as predicting no change. Against internal photoemission, the conduction edges of insulators other than silica lay 0.5 eV too low on silicon, on average, and 0.5 eV too high on germanium. Barriers for holes were 0.7 eV too high on average, and Al₂O₃'s and HfO₂'s on silicon 0.9 to 2.3 eV too high. Nine of the alloy channels weren't compared, SiGe among them. The channel's gap, which the barrier for electrons subtracts, is unchecked, as are the density, the permittivity and the bonds.", "properties": {}}, "caveats": ["The potential feels no long-range field, and it sets where the ions near the interface end up, and so the interface's dipole. Melting eight pairs again in r²SCAN moved their mean barriers by up to 0.7 eV, and the standard errors leave that out.", "A stack has a gap if r²SCAN gives it over 0.3 eV at its one k-point. The others are averaged in, and the mean is unsound if they are the majority.", "By our own rule, a cell is partly crystallised if its cations' strongest Bragg peak is over half a perfect crystal's. Glassy ones have 0.15 to 0.4 of it, and some lie between.", "The hybrid's gaps of these glasses can miss those of real films by about 2 eV either way. Silica's is 9.9 eV against a measured 8.9 (Afanas'ev and Stesmans, 2000)."], "against_photoemission": "This very pair wasn't compared. In the check's Al₂O₃ on GaAs, the insulator's conduction edge over the channel's valence edge is 0.12 eV below one group's measured value, and the barrier for holes is 1.19 eV above what follows from that group's gap of the insulator. In the check's AlLaO₃ on GaAs, the insulator's conduction edge over the channel's valence edge is 0.48 eV above one group's measured value, and the barrier for holes is 0.13 eV below what follows from that group's gap of the insulator. This design may miss by another amount.", "this_stack": {"electron_barrier_ev": 2.334, "hole_barrier_ev": 2.852, "r2scan_gap_at_one_k_point_ev": 1.698}, "mean_of_all_stacks": {"electron_barrier_ev": 2.01, "hole_barrier_ev": 3.177, "percent_with_a_gap": 100.0}, "partly_crystallised": false, "strongest_bragg_peak_of_the_cations": 0.198, "mean_atom_of_the_channel_faces": {"bonds_to_insulator_anions": 1.938, "bonds_to_insulator_cations": 0.125, "bonds_along_the_face": 0.0, "share_with_under_four_bonds": 0.062}, "largest_force_left_ev_angstrom": 0.05, "quench_ps": 13.8, "structure_from_learned_potential": {"lattice_angstrom": [[11.336, 0.0, 0.0], [0.0, 11.336, 0.0], [0.0, 0.0, 32.645]], "sites_fractional": [["Ga", 0.0203, 0.0274, 0.4211], ["Ga", 0.2277, 0.2189, 0.4356], ["Ga", 0.0498, 0.5453, 0.4318], ["Ga", 0.2646, 0.7506, 0.426], ["Ga", 0.466, 0.9695, 0.4263], ["Ga", 0.7409, 0.2554, 0.439], ["Ga", 0.521, 0.517, 0.44], ["Ga", 0.7419, 0.7207, 0.4357], ["As", 0.1324, 0.376, 0.3948], ["As", 0.368, 0.1236, 0.3886], ["As", 0.1261, 0.8726, 0.3877], ["As", 0.3851, 0.6155, 0.3889], ["As", 0.6249, 0.3782, 0.3931], ["As", 0.8607, 0.1305, 0.3913], ["As", 0.6308, 0.8698, 0.3925], ["As", 0.8852, 0.6259, 0.3901], ["Ga", 0.9982, 0.2547, 0.3489], ["Ga", 0.2497, 0.0006, 0.3445], ["Ga", 0.9976, 0.7502, 0.3452], ["Ga", 0.253, 0.4977, 0.3473], ["Ga", 0.5022, 0.2525, 0.3481], ["Ga", 0.7459, 0.9969, 0.3473], ["Ga", 0.504, 0.75, 0.3476], ["Ga", 0.7524, 0.499, 0.3482], ["As", 0.125, 0.125, 0.3039], ["As", 0.375, 0.375, 0.3039], ["As", 0.125, 0.625, 0.3039], ["As", 0.375, 0.875, 0.3039], ["As", 0.625, 0.125, 0.3039], ["As", 0.875, 0.375, 0.3039], ["As", 0.625, 0.625, 0.3039], ["As", 0.875, 0.875, 0.3039], ["Ga", 0.0, 0.0, 0.2605], ["Ga", 0.25, 0.25, 0.2605], ["Ga", 0.0, 0.5, 0.2605], ["Ga", 0.25, 0.75, 0.2605], ["Ga", 0.5, 0.0, 0.2605], ["Ga", 0.75, 0.25, 0.2605], ["Ga", 0.5, 0.5, 0.2605], ["Ga", 0.75, 0.75, 0.2605], ["As", 0.125, 0.375, 0.217], ["As", 0.375, 0.125, 0.217], ["As", 0.125, 0.875, 0.217], ["As", 0.375, 0.625, 0.217], ["As", 0.625, 0.375, 0.217], ["As", 0.875, 0.125, 0.217], ["As", 0.625, 0.875, 0.217], ["As", 0.875, 0.625, 0.217], ["Ga", 0.0, 0.25, 0.1736], ["Ga", 0.25, 0.0, 0.1736], ["Ga", 0.0, 0.75, 0.1736], ["Ga", 0.25, 0.5, 0.1736], ["Ga", 0.5, 0.25, 0.1736], ["Ga", 0.75, 0.0, 0.1736], ["Ga", 0.5, 0.75, 0.1736], ["Ga", 0.75, 0.5, 0.1736], ["As", 0.125, 0.125, 0.1302], ["As", 0.375, 0.375, 0.1302], ["As", 0.125, 0.625, 0.1302], ["As", 0.375, 0.875, 0.1302], ["As", 0.625, 0.125, 0.1302], ["As", 0.875, 0.375, 0.1302], ["As", 0.625, 0.625, 0.1302], ["As", 0.875, 0.875, 0.1302], ["Ga", 0.999, 0.0079, 0.0854], ["Ga", 0.2516, 0.2458, 0.0864], ["Ga", 0.9996, 0.5048, 0.0855], ["Ga", 0.2511, 0.7446, 0.0851], ["Ga", 0.5031, 0.9976, 0.0867], ["Ga", 0.7479, 0.2526, 0.0842], ["Ga", 0.5064, 0.4993, 0.0843], ["Ga", 0.7451, 0.7512, 0.0863], ["As", 0.1302, 0.3748, 0.0433], ["As", 0.3826, 0.1232, 0.0426], ["As", 0.1259, 0.88, 0.0448], ["As", 0.3794, 0.6165, 0.0399], ["As", 0.6283, 0.3752, 0.0358], ["As", 0.8818, 0.1429, 0.0384], ["As", 0.6175, 0.8704, 0.0405], ["As", 0.8716, 0.6338, 0.042], ["Ga", 0.9909, 0.3014, 0.9927], ["Ga", 0.2705, 0.9837, 0.0018], ["Ga", 0.9863, 0.776, 0.0008], ["Ga", 0.2818, 0.4559, 0.998], ["Ga", 0.4841, 0.2541, 0.9935], ["Ga", 0.7669, 0.9873, 0.0057], ["Ga", 0.4671, 0.7674, 0.9932], ["Ga", 0.7793, 0.4906, 0.9947], ["Y", 0.1777, 0.8509, 0.9255], ["Al", 0.1328, 0.2565, 0.8239], ["O", 0.367, 0.5363, 0.5781], ["O", 0.3049, 0.946, 0.5231], ["O", 0.7199, 0.5373, 0.9445], ["O", 0.0702, 0.7178, 0.9571], ["O", 0.4262, 0.8628, 0.6985], ["Al", 0.5043, 0.2434, 0.898], ["Y", 0.1352, 0.6619, 0.6176], ["O", 0.9736, 0.5393, 0.482], ["O", 0.1073, 0.1176, 0.454], ["O", 0.3669, 0.1962, 0.8778], ["Y", 0.0085, 0.7223, 0.5072], ["O", 0.9246, 0.4423, 0.9749], ["O", 0.4503, 0.6125, 0.6717], ["Al", 0.5084, 0.8764, 0.7946], ["Al", 0.0479, 0.4258, 0.6709], ["O", 0.019, 0.7773, 0.6484], ["O", 0.0837, 0.1572, 0.8653], ["Y", 0.5418, 0.6577, 0.5828], ["Y", 0.1451, 0.1407, 0.5254], ["Al", 0.2461, 0.9512, 0.6329], ["O", 0.417, 0.5909, 0.837], ["O", 0.286, 0.2281, 0.4874], ["O", 0.5999, 0.1112, 0.5482], ["Al", 0.1852, 0.8816, 0.5464], ["Al", 0.4429, 0.4123, 0.5989], ["O", 0.1579, 0.0403, 0.6698], ["O", 0.8018, 0.3447, 0.7676], ["O", 0.6348, 0.0848, 0.6672], ["O", 0.0508, 0.0073, 0.7698], ["Al", 0.146, 0.484, 0.8321], ["Al", 0.9068, 0.9912, 0.5366], ["Al", 0.4259, 0.7632, 0.658], ["O", 0.201, 0.0337, 0.952], ["O", 0.792, 0.0402, 0.5033], ["O", 0.3913, 0.3494, 0.6454], ["O", 0.6262, 0.9431, 0.7637], ["Y", 0.82, 0.1315, 0.6596], ["O", 0.5309, 0.3948, 0.8925], ["Al", 0.5681, 0.6234, 0.8339], ["O", 0.4526, 0.492, 0.7398], ["Y", 0.4362, 0.4176, 0.8021], ["O", 0.6179, 0.5024, 0.804], ["O", 0.204, 0.5571, 0.874], ["Al", 0.6993, 0.1448, 0.9219], ["Y", 0.3217, 0.4698, 0.692], ["O", 0.3678, 0.0531, 0.6264], ["O", 0.2406, 0.1391, 0.8069], ["O", 0.6373, 0.196, 0.4775], ["O", 0.4345, 0.728, 0.5276], ["O", 0.9197, 0.1496, 0.7175], ["O", 0.7194, 0.0165, 0.9523], ["Y", 0.7667, 0.7574, 0.7762], ["Al", 0.193, 0.9926, 0.7928], ["O", 0.7526, 0.2938, 0.9249], ["O", 0.4879, 0.0254, 0.4787], ["Y", 0.2126, 0.1974, 0.9221], ["Y", 0.6212, 0.906, 0.6957], ["O", 0.6863, 0.48, 0.7022], ["O", 0.7733, 0.7909, 0.9127], ["O", 0.467, 0.0048, 0.8218], ["Al", 0.9366, 0.4042, 0.5031], ["O", 0.8355, 0.1268, 0.8063], ["O", 0.798, 0.5916, 0.6211], ["O", 0.5291, 0.7006, 0.9462], ["O", 0.1625, 0.6543, 0.4582], ["O", 0.7118, 0.6643, 0.5488], ["O", 0.308, 0.7592, 0.8923], ["O", 0.936, 0.1315, 0.5588], ["O", 0.0549, 0.3211, 0.5191], ["Y", 0.7651, 0.2196, 0.5398], ["O", 0.9788, 0.885, 0.8988], ["O", 0.8341, 0.318, 0.4786], ["Y", 0.1309, 0.1546, 0.7301], ["Al", 0.6696, 0.6774, 0.9247], ["Al", 0.3079, 0.8627, 0.7336], ["O", 0.4494, 0.2835, 0.5697], ["Y", 0.641, 0.1084, 0.811], ["O", 0.2721, 0.0079, 0.7461], ["O", 0.8446, 0.0765, 0.8951], ["O", 0.1547, 0.9577, 0.59], ["O", 0.6162, 0.1539, 0.8745], ["Al", 0.6862, 0.4323, 0.9014], ["O", 0.7212, 0.2407, 0.6079], ["O", 0.6374, 0.5985, 0.8799], ["O", 0.1735, 0.2266, 0.5833], ["O", 0.8904, 0.8975, 0.9797], ["O", 0.826, 0.7763, 0.4812], ["O", 0.157, 0.5593, 0.6844], ["O", 0.2469, 0.5329, 0.9512], ["Al", 0.6325, 0.035, 0.5021], ["Y", 0.061, 0.5433, 0.9266], ["O", 0.9465, 0.486, 0.7072], ["O", 0.9574, 0.6624, 0.5667], ["O", 0.3727, 0.8101, 0.7799], ["Y", 0.5408, 0.1383, 0.6104], ["O", 0.1779, 0.7242, 0.5449], ["O", 0.5958, 0.7625, 0.8149], ["O", 0.4396, 0.4528, 0.4839], ["Al", 0.897, 0.2142, 0.7674], ["O", 0.7852, 0.4036, 0.8583], ["Al", 0.386, 0.1376, 0.8272], ["O", 0.1407, 0.5951, 0.7943], ["Y", 0.4631, 0.2547, 0.5055], ["O", 0.2906, 0.7957, 0.6331], ["Al", 0.845, 0.9374, 0.9277], ["O", 0.0505, 0.2848, 0.9395], ["O", 0.5591, 0.795, 0.6306], ["O", 0.8561, 0.4281, 0.5517], ["O", 0.0434, 0.2546, 0.7786], ["O", 0.9218, 0.3221, 0.6479], ["O", 0.8279, 0.934, 0.6656], ["O", 0.5461, 0.1886, 0.9467], ["O", 0.8292, 0.5665, 0.777], ["O", 0.3814, 0.8412, 0.451], ["O", 0.3463, 0.3204, 0.9705], ["Al", 0.8296, 0.576, 0.5688], ["Y", 0.315, 0.5916, 0.5181], ["Y", 0.967, 0.9952, 0.8393], ["Y", 0.9175, 0.2679, 0.8868], ["O", 0.8651, 0.8272, 0.8296], ["Y", 0.3816, 0.586, 0.9072], ["Y", 0.8499, 0.7848, 0.6229], ["O", 0.0445, 0.9269, 0.5177], ["O", 0.2451, 0.3721, 0.8125], ["O", 0.1714, 0.7941, 0.7239], ["O", 0.0457, 0.378, 0.85], ["Y", 0.0126, 0.3242, 0.5867], ["Al", 0.5627, 0.5816, 0.713], ["Y", 0.2574, 0.7241, 0.8294], ["Al", 0.7647, 0.4532, 0.8093], ["Y", 0.2559, 0.2055, 0.6386], ["O", 0.83, 0.8754, 0.5614], ["O", 0.6313, 0.6223, 0.4548], ["Y", 0.0548, 0.639, 0.7374], ["O", 0.9584, 0.6245, 0.8808], ["O", 0.6049, 0.879, 0.5139], ["O", 0.341, 0.8571, 0.9754], ["Y", 0.7375, 0.4214, 0.6397], ["O", 0.1629, 0.8986, 0.8336], ["O", 0.5846, 0.4749, 0.6023], ["O", 0.916, 0.7731, 0.7346], ["Al", 0.896, 0.76, 0.8777], ["Al", 0.8151, 0.4712, 0.7337], ["O", 0.6366, 0.7154, 0.7224], ["Al", 0.7349, 0.8021, 0.5248], ["O", 0.4903, 0.2322, 0.8024], ["Y", 0.0119, 0.906, 0.7041], ["Al", 0.435, 0.8756, 0.5046], ["O", 0.1634, 0.3169, 0.6878], ["O", 0.0825, 0.473, 0.6184]]}, "structure_after_r2scan": {"lattice_angstrom": [[11.336, 0.0, 0.0], [0.0, 11.336, 0.0], [0.0, 0.0, 32.645]], "sites_fractional": [["Ga", 0.0168, 0.0256, 0.4209], ["Ga", 0.2281, 0.2198, 0.4333], ["Ga", 0.048, 0.5408, 0.4347], ["Ga", 0.2588, 0.7511, 0.4282], ["Ga", 0.4607, 0.9662, 0.4317], ["Ga", 0.733, 0.2524, 0.4417], ["Ga", 0.5189, 0.5212, 0.441], ["Ga", 0.7385, 0.7218, 0.4386], ["As", 0.13, 0.3769, 0.3945], ["As", 0.3718, 0.1199, 0.3899], ["As", 0.1237, 0.8715, 0.3879], ["As", 0.3825, 0.619, 0.3903], ["As", 0.6212, 0.3774, 0.3945], ["As", 0.8576, 0.1324, 0.3929], ["As", 0.6269, 0.8706, 0.3955], ["As", 0.8833, 0.6247, 0.393], ["Ga", 0.9971, 0.2537, 0.349], ["Ga", 0.2499, 0.0003, 0.3451], ["Ga", 0.995, 0.747, 0.3459], ["Ga", 0.2529, 0.499, 0.3475], ["Ga", 0.5022, 0.252, 0.3482], ["Ga", 0.744, 0.996, 0.3483], ["Ga", 0.5034, 0.7508, 0.3482], ["Ga", 0.7514, 0.4978, 0.3493], ["As", 0.125, 0.125, 0.3039], ["As", 0.375, 0.375, 0.3039], ["As", 0.125, 0.625, 0.3039], ["As", 0.375, 0.875, 0.3039], ["As", 0.625, 0.125, 0.3039], ["As", 0.875, 0.375, 0.3039], ["As", 0.625, 0.625, 0.3039], ["As", 0.875, 0.875, 0.3039], ["Ga", 0.0, 0.0, 0.2605], ["Ga", 0.25, 0.25, 0.2605], ["Ga", 0.0, 0.5, 0.2605], ["Ga", 0.25, 0.75, 0.2605], ["Ga", 0.5, 0.0, 0.2605], ["Ga", 0.75, 0.25, 0.2605], ["Ga", 0.5, 0.5, 0.2605], ["Ga", 0.75, 0.75, 0.2605], ["As", 0.125, 0.375, 0.217], ["As", 0.375, 0.125, 0.217], ["As", 0.125, 0.875, 0.217], ["As", 0.375, 0.625, 0.217], ["As", 0.625, 0.375, 0.217], ["As", 0.875, 0.125, 0.217], ["As", 0.625, 0.875, 0.217], ["As", 0.875, 0.625, 0.217], ["Ga", 0.0, 0.25, 0.1736], ["Ga", 0.25, 0.0, 0.1736], ["Ga", 0.0, 0.75, 0.1736], ["Ga", 0.25, 0.5, 0.1736], ["Ga", 0.5, 0.25, 0.1736], ["Ga", 0.75, 0.0, 0.1736], ["Ga", 0.5, 0.75, 0.1736], ["Ga", 0.75, 0.5, 0.1736], ["As", 0.125, 0.125, 0.1302], ["As", 0.375, 0.375, 0.1302], ["As", 0.125, 0.625, 0.1302], ["As", 0.375, 0.875, 0.1302], ["As", 0.625, 0.125, 0.1302], ["As", 0.875, 0.375, 0.1302], ["As", 0.625, 0.625, 0.1302], ["As", 0.875, 0.875, 0.1302], ["Ga", 0.9989, 0.0073, 0.086], ["Ga", 0.2519, 0.245, 0.0868], ["Ga", 0.9987, 0.505, 0.0855], ["Ga", 0.2514, 0.7438, 0.0854], ["Ga", 0.5031, 0.9965, 0.0869], ["Ga", 0.747, 0.2526, 0.0847], ["Ga", 0.5057, 0.499, 0.0845], ["Ga", 0.7463, 0.7501, 0.0864], ["As", 0.1272, 0.3726, 0.045], ["As", 0.3792, 0.1195, 0.0438], ["As", 0.1249, 0.8783, 0.046], ["As", 0.3757, 0.6144, 0.0407], ["As", 0.6259, 0.3738, 0.037], ["As", 0.8808, 0.1407, 0.0401], ["As", 0.6153, 0.866, 0.0416], ["As", 0.8727, 0.6335, 0.042], ["Ga", 0.9865, 0.2984, 0.9947], ["Ga", 0.2674, 0.9798, 0.0022], ["Ga", 0.9883, 0.7765, 0.0007], ["Ga", 0.2775, 0.4514, 0.9995], ["Ga", 0.4806, 0.2504, 0.9958], ["Ga", 0.7653, 0.9846, 0.0086], ["Ga", 0.4642, 0.7643, 0.9943], ["Ga", 0.777, 0.4882, 0.9963], ["Y", 0.1703, 0.8557, 0.9209], ["Al", 0.1261, 0.2511, 0.8264], ["O", 0.3624, 0.5338, 0.5789], ["O", 0.2889, 0.9558, 0.531], ["O", 0.7152, 0.5342, 0.9468], ["O", 0.0733, 0.7204, 0.9572], ["O", 0.4267, 0.8603, 0.7033], ["Al", 0.5003, 0.2401, 0.9007], ["Y", 0.1317, 0.6628, 0.6218], ["O", 0.9818, 0.5256, 0.487], ["O", 0.1138, 0.1117, 0.4519], ["O", 0.3634, 0.1913, 0.8812], ["Y", 0.0044, 0.7141, 0.5092], ["O", 0.9236, 0.4409, 0.9781], ["O", 0.4521, 0.6022, 0.6759], ["Al", 0.5049, 0.8713, 0.7973], ["Al", 0.0461, 0.419, 0.672], ["O", 0.0073, 0.7488, 0.66], ["O", 0.075, 0.1529, 0.8679], ["Y", 0.5373, 0.6574, 0.5869], ["Y", 0.1517, 0.1332, 0.5207], ["Al", 0.2444, 0.9323, 0.6394], ["O", 0.4108, 0.5826, 0.8394], ["O", 0.2809, 0.2381, 0.4861], ["O", 0.5968, 0.1053, 0.5529], ["Al", 0.1714, 0.8794, 0.5528], ["Al", 0.4384, 0.4078, 0.5981], ["O", 0.1577, 0.0303, 0.6739], ["O", 0.7988, 0.3351, 0.7692], ["O", 0.6336, 0.0736, 0.6658], ["O", 0.0473, 0.001, 0.7747], ["Al", 0.1382, 0.4799, 0.8329], ["Al", 0.8956, 0.9944, 0.5479], ["Al", 0.4312, 0.7536, 0.6648], ["O", 0.1973, 0.0307, 0.953], ["O", 0.792, 0.0474, 0.5113], ["O", 0.3868, 0.3339, 0.6435], ["O", 0.6223, 0.9386, 0.7668], ["Y", 0.8206, 0.1239, 0.6542], ["O", 0.5258, 0.3916, 0.8971], ["Al", 0.562, 0.6155, 0.8358], ["O", 0.447, 0.4782, 0.7413], ["Y", 0.4285, 0.4102, 0.8035], ["O", 0.6108, 0.4938, 0.8062], ["O", 0.1922, 0.558, 0.8748], ["Al", 0.6952, 0.1431, 0.9246], ["Y", 0.3219, 0.4575, 0.6913], ["O", 0.3574, 0.0406, 0.6279], ["O", 0.2358, 0.133, 0.8121], ["O", 0.6294, 0.1834, 0.4783], ["O", 0.4273, 0.7401, 0.5351], ["O", 0.9199, 0.1352, 0.7181], ["O", 0.7154, 0.0163, 0.956], ["Y", 0.7606, 0.7478, 0.7793], ["Al", 0.1888, 0.9873, 0.7975], ["O", 0.7497, 0.2922, 0.9286], ["O", 0.4759, 0.0242, 0.4848], ["Y", 0.2064, 0.1956, 0.9239], ["Y", 0.6243, 0.9032, 0.6978], ["O", 0.6841, 0.4724, 0.7058], ["O", 0.7634, 0.7905, 0.9161], ["O", 0.4638, 0.9987, 0.8256], ["Al", 0.923, 0.3951, 0.5061], ["O", 0.8297, 0.119, 0.8073], ["O", 0.7939, 0.5871, 0.6241], ["O", 0.5226, 0.6919, 0.9482], ["O", 0.1578, 0.6522, 0.4598], ["O", 0.7065, 0.6607, 0.5522], ["O", 0.3041, 0.7538, 0.8934], ["O", 0.8942, 0.118, 0.5827], ["O", 0.0187, 0.2836, 0.5213], ["Y", 0.7531, 0.2195, 0.546], ["O", 0.969, 0.882, 0.9008], ["O", 0.804, 0.3303, 0.4833], ["Y", 0.1289, 0.1474, 0.7323], ["Al", 0.6635, 0.6725, 0.9263], ["Al", 0.3053, 0.8613, 0.737], ["O", 0.4462, 0.2838, 0.5669], ["Y", 0.6359, 0.1032, 0.8134], ["O", 0.2692, 0.0054, 0.751], ["O", 0.8373, 0.0742, 0.8978], ["O", 0.1367, 0.8951, 0.6034], ["O", 0.6126, 0.1519, 0.8772], ["Al", 0.6812, 0.4294, 0.9035], ["O", 0.7009, 0.2464, 0.6125], ["O", 0.6348, 0.5928, 0.8815], ["O", 0.1579, 0.1993, 0.5834], ["O", 0.8878, 0.8968, 0.982], ["O", 0.8243, 0.7723, 0.485], ["O", 0.1584, 0.5489, 0.6857], ["O", 0.2408, 0.5227, 0.952], ["Al", 0.6289, 0.0343, 0.5058], ["Y", 0.0558, 0.5443, 0.9276], ["O", 0.9459, 0.4789, 0.7091], ["O", 0.9538, 0.6611, 0.5698], ["O", 0.3682, 0.8066, 0.7833], ["Y", 0.5302, 0.1376, 0.6131], ["O", 0.1728, 0.7246, 0.5433], ["O", 0.5889, 0.7561, 0.8183], ["O", 0.4375, 0.4593, 0.4855], ["Al", 0.8928, 0.2033, 0.7676], ["O", 0.7775, 0.3958, 0.8601], ["Al", 0.3821, 0.1314, 0.8307], ["O", 0.1349, 0.5898, 0.7946], ["Y", 0.4596, 0.2637, 0.5029], ["O", 0.2957, 0.7789, 0.6409], ["Al", 0.8375, 0.936, 0.93], ["O", 0.0431, 0.2765, 0.9422], ["O", 0.5629, 0.787, 0.6371], ["O", 0.8532, 0.4252, 0.5562], ["O", 0.0379, 0.246, 0.7808], ["O", 0.9164, 0.3152, 0.6501], ["O", 0.8258, 0.9252, 0.6699], ["O", 0.5433, 0.1851, 0.9495], ["O", 0.8228, 0.5569, 0.7796], ["O", 0.3686, 0.8423, 0.4573], ["O", 0.3409, 0.3141, 0.9742], ["Al", 0.8261, 0.5736, 0.5718], ["Y", 0.3161, 0.6002, 0.5195], ["Y", 0.9572, 0.9914, 0.8406], ["Y", 0.9115, 0.2642, 0.8889], ["O", 0.8524, 0.826, 0.8328], ["Y", 0.3745, 0.5827, 0.9089], ["Y", 0.8481, 0.776, 0.6275], ["O", 0.0386, 0.9458, 0.5282], ["O", 0.2388, 0.3665, 0.8158], ["O", 0.1685, 0.7945, 0.728], ["O", 0.04, 0.374, 0.8524], ["Y", 0.0055, 0.3118, 0.5892], ["Al", 0.5604, 0.5708, 0.7169], ["Y", 0.2522, 0.7168, 0.8304], ["Al", 0.7576, 0.443, 0.8107], ["Y", 0.2454, 0.1922, 0.6389], ["O", 0.8214, 0.8694, 0.5665], ["O", 0.6269, 0.6254, 0.4585], ["Y", 0.0538, 0.6379, 0.7361], ["O", 0.9409, 0.6214, 0.8851], ["O", 0.6042, 0.879, 0.516], ["O", 0.342, 0.8564, 0.9772], ["Y", 0.7308, 0.4186, 0.6426], ["O", 0.16, 0.8945, 0.8395], ["O", 0.5765, 0.4745, 0.6057], ["O", 0.9132, 0.7716, 0.7416], ["Al", 0.8835, 0.7583, 0.8802], ["Al", 0.8152, 0.4629, 0.7359], ["O", 0.6301, 0.7063, 0.7272], ["Al", 0.7312, 0.7989, 0.5282], ["O", 0.4844, 0.2263, 0.8055], ["Y", 0.9998, 0.9051, 0.7092], ["Al", 0.4219, 0.8837, 0.5104], ["O", 0.16, 0.3064, 0.6888], ["O", 0.0808, 0.4631, 0.6195]]}, "definitions": "The barrier for holes is the channel's valence edge less the insulator's, and that for electrons is the insulator's conduction edge less the channel's. By our own rule, the glass's valence edge passes over one filled level for every 20 anions, which in oxides usually puts it 0.2 to 0.7 eV under the highest, and with nitrogen can put it further. Its conduction edge passes over up to as many empty levels that are spread over fewer than ten atoms.", "run_times": ["r²SCAN and HSE06 on the channel's crystal in our DFT code (8 atoms): 46 s on 16 vCPUs (Intel Xeon).", "melt, quench and vibrations of the glass with PET-MAD, 6 runs (110 atoms): 1,494 to 2,301 s each on 4 vCPUs (AMD EPYC).", "r²SCAN relaxation of the glass in our DFT code, 6 runs (110 atoms): 90 to 662 s each on 16 vCPUs (AMD EPYC, Intel Xeon).", "levels of the glass in our DFT code, once with HSE06 and twice with dielectric-dependent PBE0, 6 runs (110 atoms): 173 to 328 s each on 16 vCPUs (AMD EPYC, Intel Xeon).", "melt and quench of the insulator on the channel with PET-MAD, 10 runs (240 atoms): 968 to 1,513 s each on 16 vCPUs (AMD EPYC, Intel Xeon).", "r²SCAN relaxation of the stack in our DFT code, 10 runs (240 atoms): 226 to 551 s each on 16 vCPUs (Intel Xeon)."]}